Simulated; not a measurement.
{"title": "Electromigration: the electrons' wind on Al as it jumps into a vacancy of AuAl", "method": "Plane-wave PAW DFT, at 570 eV with a Fermi–Dirac smearing of 0.1 eV and no spin–orbit coupling, in a cell of 128 sites at the cold lattice. r²SCAN relaxed this named jump's ends, from shaken starts, and its path, by a nudged elastic band of five images that also tried three routes to the side, and searched its start and top for lower electronic states. Other routes through the crystal weren't searched here. On a spline through that band, and with no further relaxation, 11 images gave self-consistent Hamiltonians on 4×4×4 k-points, which the program projected on s, p and d orbitals on 2×2×2. The highest energy is that of a parabola through the top three. The wind is from our own script, and not from that program. It sets each Hamiltonian into the infinite crystal, solves for the scattered waves at the Fermi level (broadened by 0.06 eV) to all orders, fills them as a current would with one relaxation time for all, and sums their work on the atom and its yielding neighbours. Between images it interpolates the Hamiltonians by a cubic, and takes more points of that wherever the force peaks. PBEsol, RPBE and LAK take the same path, scaled to each one's own volume of the crystal, and start from the same spin state. This is a jump in the bulk, whereas atoms in a thin line mostly move along its boundaries and faces. LAK's energies aren't given.", "our tests": "From cells of 64 sites to ones of 108 or 125, r²SCAN's K changed by 1 to 11% for the own atoms of Al, Cu and Mo, by 9 µΩ·cm (over half of a value near zero) for Rh's, and by 40% for Ni in NiAl. From about 100 sites to twice as many, it changed by 7% for that jump and by 4% for one of Al in CuAl2. Twice as many images changed it by 2% or less for Mn in Cu and Nb in Al3Nb, by 3 and 12 µΩ·cm (17% and nearly all, of values near zero) for Ir in IrAl and Rh in RhSi, and by 6 to 48% for Co in Cu, Rh, Ir, W and Co2Si, whose electronic state seems to switch on the way. A band of 11 images changed it by at most 5% in five crooked jumps, and twice the broadening raised Mo's by 11%. On unrelaxed jumps in PBEsol, a rough second route through the program's own linear response gave the force at the top within about 15% in Cu and Al and 35% in Mo. The single relaxation time is untested, and matters most where electrons and holes nearly cancel.", "lab check": "This method missed its lab check. Against 14 firmly measured effective charges times resistivities, nearly all in noble or simple metals, the main method had the wrong sign in 1 (sodium, whose cold cell distorted), and erred by a factor of 1.7 on average, with a wrong sign counted as tenfold. Against 14 less certain ones it had the wrong sign in 4, and the factor was 3.3. In transition metals its sign was wrong in 3 of 4. Most measurements include the direct force, and laboratories differ severalfold. We found none for Ru, Mo, Rh, Ir, W or a compound.", "host": {"formula": "AuAl", "structure": "space group P2_1/m", "space group": "P2_1/m (11)", "a, b and c in r²SCAN, Å": [6.327, 3.428, 6.341], "α, β and γ, degrees": [90.0, 92.1, 90.0]}, "jump": {"sites": "from the Al site 2e (number 2) to another", "length, Å": 2.94, "in units of a, b and c": [-0.11, -0.5, 0.36], "its path, in r²SCAN": "With its copies this jump leads only along chains."}, "result": {"about": "K is the current's work over the whole jump, divided by the jump's length, the charge e and the current density. It's negative where the atom is pushed along the electrons' flow, towards the anode, and K over the metal's resistivity is the wind's part of this jump's effective charge Z*. The field's direct force isn't in it. An element's measured Z* combines all the jumps that carry it through the crystal, and a solute's also has the flow of vacancies around it.", "the wind's coefficient K, in µΩ·cm, for a current along the jump": {"r²SCAN": -66, "PBEsol": -55, "RPBE": -66, "LAK": -87}, "K with the Fermi level 0.05 eV lower and higher, in r²SCAN": [-66, -67], "direction": "As calculated, with the current along the jump, the wind pushes it along the electrons' flow in each method, and their range is 47% of their mean.", "the size of its mean force at 10 MA/cm², in r²SCAN, eV/µm": 0.066, "the highest energy over the start, with no current, eV": {"r²SCAN": 0.71, "PBEsol": 0.7, "RPBE": 0.62}, "rates": {"about": "The common logarithm of (kT/h) exp(−E/kT), per second, for this jump once the vacancy is there, with the highest energy as E. The prefactor is assumed, so it may be a power of ten or two off. In our tests, larger cells changed such barriers by up to 7%, or by up to about 2.5 powers of ten at 105 °C.", "105 °C": {"r²SCAN": 3.4, "PBEsol": 3.6, "RPBE": 4.6}, "400 °C": {"r²SCAN": 7.8, "PBEsol": 7.9, "RPBE": 8.5}}}, "along the path, in r²SCAN": {"the atom's progress along the jump at each image, Å": [0.16, 0.34, 0.56, 0.82, 1.12, 1.43, 1.73, 2.02, 2.31, 2.57, 2.78], "energy at each image, eV": [0.0, 0.05, 0.18, 0.38, 0.57, 0.7, 0.67, 0.47, 0.21, 0.05, 0.0], "K in each stretch between images, µΩ·cm": [25, -1, -45, -96, -134, -151, -131, -79, -34, -10], "its nearest atoms in r²SCAN, Å": {"at the start": ["1 Au at 2.55", "1 Au at 2.56", "1 Au at 2.61", "1 Au at 2.65", "1 Au at 2.74", "1 Al at 2.86", "1 Au at 2.86"], "at the top": ["1 Au at 2.39", "1 Au at 2.41", "1 Al at 2.71", "1 Au at 2.75"]}, "the whole defect's resistivity, µΩ·cm per at.%": {"by our script, with Ziman's formula, along the jump": {"at the start": 8.71, "at the middle image": 10.7}, "at the start, as a mean over directions": {"by that formula": 12.5, "by the program's own solver, in r²SCAN": 12.2}}}, "series": ["The electrons' wind on the host atoms in conductors for wiring"], "structures, in r²SCAN": {"crystal": {"primitive vectors, Å": [[0.0, -3.4282, 0.0], [-6.3267, 0.0, -0.0084], [0.2386, 0.0, -6.3361]], "atoms, Å": ["Al -0.4521 -0.857 -1.137", "Al -5.6361 -2.5711 -5.2074", "Al -2.6559 -0.857 -4.2984", "Al -3.4323 -2.5711 -2.046", "Au -4.3635 -0.857 -0.1241", "Au -1.7247 -2.5711 -6.2203", "Au -5.0217 -0.857 -3.1554", "Au -1.0665 -2.5711 -3.189"], "supercell, in primitive vectors": [[4, 0, 0], [0, -1, -2], [-2, 2, 0]]}, "the jump's two sites, Å": [[-2.6559, -0.857, -4.2984], [-3.4323, -2.5711, -2.046]], "the atom and its nearest at the start, from its first site": ["Al -0.031 -0.11 0.112", "Au 1.679 -1.717 1.106", "Au -2.361 -0.122 1.16", "Au 1.57 1.689 1.11", "Au -1.446 0.013 -2.129", "Au 0.942 -1.713 -1.887", "Au 0.935 1.685 -1.896", "Al -0.84 1.636 2.231", "Al -0.033 -3.318 0.113", "Al -2.97 -1.716 -0.908", "Al 0.001 3.412 0.011", "Al -2.966 1.692 -0.845", "Al 2.182 -0.033 3.13", "Al 3.379 -1.714 -0.89", "Al 3.346 1.721 -0.9", "Au -2.36 -3.306 1.165", "Al 2.448 -0.014 -3.17", "Au 3.991 0.043 1.146", "Au -1.445 -3.443 -2.13", "Au -1.713 -0.033 4.144", "Au -2.368 3.449 1.145"], "the atom and its nearest at the top, from its first site": ["Al -0.543 -1.07 1.004", "Au -2.598 0.136 1.177", "Au 1.771 -1.721 1.13", "Al 0.111 -3.5 0", "Au -2.241 -3.23 1.158", "Al -0.783 1.646 2.189", "Al -2.995 -1.694 -0.892", "Au 0.916 -1.648 -1.784", "Au -1.443 0.006 -2.006", "Au 1.544 1.558 1.081", "Au -1.732 -0.001 4.129", "Au 0.644 -1.712 4.297", "Al 2.196 -0.013 3.14", "Au -1.454 -3.435 -2.136", "Au -1.703 -3.413 4.162", "Al -3.003 1.742 -0.894", "Al 2.2 -3.415 3.139", "Al -0.803 -5.073 2.248", "Au 0.937 1.684 -1.905", "Au -4.764 -1.766 1.117", "Al -4.183 0.005 3.198"]}, "run_times": ["r²SCAN relaxation of the perfect crystal (8 atoms): 69 s on 8 vCPUs (AMD EPYC).", "r²SCAN relaxations and nudged elastic band in the DFT code, in which at least one calculation stopped for want of memory (127 atoms): 8,572 s on 16 vCPUs (Intel Xeon 6975P-C).", "r²SCAN relaxations and nudged elastic band in the DFT code (127 atoms): 183 s on one H100.", "r²SCAN single points along a jump, with their models in local orbitals, in the DFT code (127 atoms): 10,298 s on 32 vCPUs (AMD EPYC 9755).", "PBEsol stresses of the perfect crystal, for its volume, in the DFT code (8 atoms): 136 s on 8 vCPUs (AMD EPYC).", "PBEsol single points along a jump, with their models in local orbitals, in the DFT code (127 atoms): 3,866 s on 32 vCPUs (AMD EPYC).", "RPBE stresses of the perfect crystal, for its volume, in the DFT code (8 atoms): 139 s on 8 vCPUs (AMD EPYC).", "RPBE single points along a jump, with their models in local orbitals, in the DFT code (127 atoms): 4,873 s on 32 vCPUs (AMD EPYC).", "LAK stresses of the perfect crystal, for its volume, in the DFT code (8 atoms): 95 s on 8 vCPUs (Intel Xeon).", "LAK single points along a jump, with their models in local orbitals, in the DFT code (127 atoms): 5,623 s on 32 vCPUs (Intel Xeon).", "r²SCAN residual resistivity in the DFT code (127 atoms): 851 s on 16 vCPUs (Intel Xeon 6975P-C)."]}